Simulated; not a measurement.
{"what": "The passage of one V atom through hexagonal bilayer SiO₂ with no defect.", "series": ["Metals through hexagonal bilayer SiO₂ with no defect (the metal changes)", "V through openings in hexagonal bilayer SiO₂ (the opening changes)", "V through sheets with no defect (the sheet changes)"], "method": "Plane-wave PAW DFT in our DFT code, with a smooth cutoff about 540 eV, Gaussian smearing of 0.01 eV, a dipole correction and a search for lower electronic states at each minimum and top. Structures, and every value that names no other method, are from r²SCAN+rVV10 on Γ alone, at its own lattice constant. The values of HSE06+rVV10, rev-vdW-DF2, RPBE are single points at those structures, and not their own minima or saddles. HSE06's rVV10 has our DFT code's own fitted damping. RPBE has no dispersion. The periodic cell is neutral, with one guest, and the sheet free-standing, with no substrate, metal film or field. Energies are static, with no zero-point or thermal terms, and with collinear spin and no spin–orbit coupling.", "search": "The learned potential PET-MAD-S 1.6 proposed the structures: it dropped the atom on up to ten spots of each face (or of one, where they're alike) and put it at 16 random places in the sheet, all within 3.2 Å of the cell's middle, and relaxed 5 ways through, of which 1 had its minima relaxed in DFT. The minima and tops given here were then relaxed in r²SCAN+rVV10, with every atom free and the cell fixed, the tops by a climbing elastic band. The atom was also dropped on any of the usual sites that those lacked, and straight over the potential's best landing, in r²SCAN+rVV10 itself. The path is the lowest over all those hops, which may be joined through copies by symmetry. Hops that looked far lower than the highest weren't climbed. No path was tried on which the atom stays behind in place of one of the sheet's, so a lower route may exist.", "lab_check": "The barriers are unchecked, as we found no measured one for a metal's passage through a known opening. Against related measurements, mostly on supported sheets or bulk crystals, r²SCAN+rVV10 missed two of our marks. Taking a top under the free atom's energy plus 0.3 eV as passable, it gave 4 of 5 reported outcomes (3 of them inferred with DFT's help), but not the only one that was blocked, Au at bilayer silica. For K on graphene it gave a binding 46% (0.46 eV) stronger, and a height just over 7% lower, than those on graphite, against marks of 25% and 7%. It met our marks on 6 bond lengths in graphene's holes (1.2% off on average; 4 are EXAFS fits of N-doped carbon powders) and on adatoms' sites and magnetism (5 of 6 right, but not Co's site).", "known_errors": "The search can miss a lower path or minimum. A second one, with other random starts and twice the effort, moved 5 of 58 random cases' barriers by over 0.1 eV: one down by 0.4 eV (53%), and four up by 8 to 14%. Another learned potential led DFT to a barrier over 0.1 eV lower in 2 of 27 (by 4 to 5%), and to such a deeper minimum in 1 of 28 (by 7% of its binding). Cells about twice as large moved 10 barriers by 0.05 eV on average (1.5% of their mean, but 45% of the smallest), and their binding energies by up to 7%, though the cases that depend most on the k-mesh weren't among them. In 4 cases VASP, on the same structures, differed by up to 0.02 eV in the barrier (at most 8%) and up to 0.13 eV in the binding energy (29% of that one).", "definitions": "A minimum counts if the guest has pulled none of the sheet's atoms from its place, or else only where no other was found. A landing is the lowest such one that an atom dropped from that side relaxed into, which can lie within the sheet, or at which the proposed paths stopped at over 2.6 Å from the middle on that side, if the way from there has the same top. A barrier is the path's top over that landing, so it leaves out the energy to get away again afterwards. The binding energy is the free atom's and the empty sheet's, less that of the deepest minimum that counts, which needn't lie on the path. A height is over the sheet's middle plane, as that lies about the atom. The solid metal is bcc V.", "empty_sheet": {"cell": "Si28O56", "unstrained_lattice_constant_A": 5.262, "faces_are_alike": true, "widest_straight_channel_radius_to_the_nuclei_A": 2.62, "cell_moment_muB": {"r²SCAN+rVV10": 0.0, "HSE06+rVV10": 0.0, "rev-vdW-DF2": 0.0, "RPBE": 0.0}, "highest_filled_and_lowest_empty_level_from_the_upper_vacuum_eV": {"r²SCAN+rVV10": [-8.43, -2.34], "HSE06+rVV10": [-9.31, -2.25]}}, "free_atom_moment_muB": {"r²SCAN+rVV10": 5.0, "HSE06+rVV10": 5.0, "rev-vdW-DF2": 5.0, "RPBE": 5.0}, "energies": {"barrier_from_above_eV": {"r²SCAN+rVV10": 0.43, "HSE06+rVV10": 0.48, "rev-vdW-DF2": 0.43, "RPBE": 0.81}, "binding_energy_eV": {"r²SCAN+rVV10": 0.34, "HSE06+rVV10": 0.26, "rev-vdW-DF2": 0.38, "RPBE": -0.02}, "top_over_the_free_atom_eV": {"r²SCAN+rVV10": 0.09, "HSE06+rVV10": 0.23, "rev-vdW-DF2": 0.05, "RPBE": 0.82}, "deepest_minimum_over_the_solid_metal_eV": {"r²SCAN+rVV10": 4.57}, "top_over_the_solid_metal_eV": {"r²SCAN+rVV10": 5.0}}, "agreement": {"barrier_from_above": "The 4 functionals span 0.38 eV (88% of r²SCAN+rVV10's value), and agree on the sign.", "binding_energy": "The 4 functionals span 0.40 eV (118% of r²SCAN+rVV10's value), and differ in sign.", "top_over_the_free_atom": "The 4 functionals span 0.77 eV, and agree on the sign."}, "rates": {"about": "log₁₀ of the passages a second of an atom at the upper landing, by Arrhenius's law with an assumed, and not calculated, attempt frequency of 10¹³ per second. It leaves out getting away on the far side, and the atom's leaving by easier ways.", "at_100_C": {"r²SCAN+rVV10": 7.2, "HSE06+rVV10": 6.5, "rev-vdW-DF2": 7.2, "RPBE": 2.1, "spread_in_decades": 5.1}, "at_400_C": {"r²SCAN+rVV10": 9.8, "HSE06+rVV10": 9.4, "rev-vdW-DF2": 9.8, "RPBE": 6.9, "spread_in_decades": 2.8}}, "landing_from_above": {"height_A": 4.37, "nearest_neighbours_A": {"O": [2.29]}, "guest_hirshfeld_moment_muB": 4.66, "guest_bader_charge_e": 0.13, "largest_move_of_a_sheet_atom_A": 0.13, "cell_moment_muB": {"r²SCAN+rVV10": 5.0, "HSE06+rVV10": 5.0, "rev-vdW-DF2": 4.83, "RPBE": 5.0}, "highest_filled_and_lowest_empty_level_from_the_upper_vacuum_eV": {"r²SCAN+rVV10": [-2.83, -2.65], "HSE06+rVV10": [-3.67, -2.56]}}, "top_of_the_path": {"height_A": 1.17, "nearest_neighbours_A": {"O": [2.34], "Si": [2.93, 2.94]}, "guest_hirshfeld_moment_muB": 4.03, "guest_bader_charge_e": 0.35, "largest_move_of_a_sheet_atom_A": 0.33, "cell_moment_muB": {"r²SCAN+rVV10": 5.0, "HSE06+rVV10": 5.0, "rev-vdW-DF2": 5.0, "RPBE": 5.0}, "highest_filled_and_lowest_empty_level_from_the_upper_vacuum_eV": {"r²SCAN+rVV10": [-3.39, -2.4], "HSE06+rVV10": [-4.04, -2.32]}, "energy_of_bending_the_sheet_alone_eV": 0.28}, "path": {"about": "From above to below, in r²SCAN+rVV10. Energies count from the landing from above, and the images' include the smearing's entropy.", "steps": [{"minimum_eV": 0.0, "height_A": 4.37, "nearest_neighbours_A": {"O": [2.29]}}, {"hop": "climbed", "top_eV": 0.26, "images_height_A": [4.37, 3.96, 3.83, 3.54, 2.64, 1.95], "images_eV": [0.0, 0.02, 0.15, 0.08, 0.26, 0.15], "images_cell_moment_muB": [5.0, 5.0, 5.0, 5.0, 5.0, 5.0], "its_dips_relaxed": [{"minimum_eV": 0.0, "height_A": 4.38, "nearest_neighbours_A": {"O": [2.29]}}]}, {"minimum_eV": 0.15, "height_A": 1.95, "nearest_neighbours_A": {"O": [2.35, 2.36], "Si": [3.03, 3.03]}}, {"hop": "climbed", "top_eV": 0.43, "images_height_A": [1.95, 1.76, 1.17, 0.5, 0.05, 0.0, 0.0], "images_eV": [0.15, 0.21, 0.43, 0.4, 0.26, 0.29, 0.26], "images_cell_moment_muB": [5.0, 5.0, 5.0, 5.0, 5.0, 5.0, 5.0]}, {"minimum_eV": 0.26, "height_A": 0.0, "nearest_neighbours_A": {"O": [2.39], "Si": [3.06, 3.06]}}, {"hop": "a copy of another by symmetry", "top_eV": 0.43, "images_height_A": [-0.0, -0.0, -0.05, -0.5, -1.17, -1.76, -1.95], "images_eV": [0.26, 0.29, 0.26, 0.4, 0.43, 0.21, 0.15], "images_cell_moment_muB": [5.0, 5.0, 5.0, 5.0, 5.0, 5.0, 5.0]}, {"minimum_eV": 0.15, "height_A": -1.95, "nearest_neighbours_A": {"O": [2.35, 2.36], "Si": [3.03, 3.03]}}, {"hop": "a copy of another by symmetry", "top_eV": 0.26, "images_height_A": [-1.95, -2.64, -3.54, -3.83, -3.96, -4.37], "images_eV": [0.15, 0.26, 0.08, 0.15, 0.02, 0.0], "images_cell_moment_muB": [5.0, 5.0, 5.0, 5.0, 5.0, 5.0], "its_dips_relaxed": [{"minimum_eV": 0.0, "height_A": -4.38, "nearest_neighbours_A": {"O": [2.29]}}]}, {"minimum_eV": 0.0, "height_A": -4.37, "nearest_neighbours_A": {"O": [2.29]}}]}, "structures": {"about": "Cartesian positions in Å, from r²SCAN+rVV10, of the guest and of 24 of the sheet's atoms about its way.", "cell": [[13.155, 4.557, 0.0], [-10.524, 9.114, 0.0], [0.0, 0.0, 18.0]], "empty": ["Si 0.00 3.04 1.61", "O 0.00 3.04 0.00", "Si 0.00 3.04 -1.61", "O 1.32 2.29 2.15", "O 1.31 2.26 -2.15", "O 2.62 0.00 2.15", "O 2.65 0.00 -2.15", "O -1.31 2.27 2.15", "O -1.32 2.29 -2.15", "Si -2.63 -1.52 1.61", "O -2.63 -1.52 0.00", "Si -2.63 -1.52 -1.61", "Si 0.00 -3.04 1.61", "O 0.00 -3.04 0.00", "Si 0.00 -3.04 -1.61", "O -1.31 -2.27 2.15", "O -1.32 -2.29 -2.15", "Si -2.63 1.52 1.61", "O -2.63 1.52 0.00", "Si -2.63 1.52 -1.61", "O -2.64 0.00 2.15", "O -2.62 0.00 -2.15", "O 1.32 -2.29 2.15", "O 1.31 -2.26 -2.15"], "landing_from_above": ["V -1.88 0.00 4.38", "Si 0.01 3.05 1.61", "O 0.01 3.05 0.00", "Si 0.00 3.04 -1.61", "O 1.27 2.21 2.15", "O 1.30 2.26 -2.15", "O 2.71 0.00 2.15", "O 2.65 0.00 -2.15", "O -1.36 2.37 2.13", "O -1.33 2.30 -2.14", "Si -2.63 -1.54 1.61", "O -2.63 -1.48 0.01", "Si -2.63 -1.51 -1.61", "Si 0.01 -3.05 1.61", "O 0.01 -3.04 0.00", "Si 0.00 -3.04 -1.61", "O -1.36 -2.37 2.13", "O -1.33 -2.30 -2.14", "Si -2.63 1.53 1.61", "O -2.63 1.48 0.01", "Si -2.63 1.51 -1.61", "O -2.52 0.00 2.18", "O -2.61 0.00 -2.16", "O 1.28 -2.21 2.15", "O 1.30 -2.26 -2.15"], "top_of_the_path": ["V -0.16 0.00 1.16", "Si -0.01 3.08 1.60", "O 0.00 3.16 0.00", "Si -0.01 3.06 -1.61", "O 1.26 2.22 2.16", "O 1.31 2.29 -2.13", "O 2.69 -0.01 2.15", "O 2.62 0.00 -2.12", "O -1.41 2.46 2.15", "O -1.33 2.30 -2.14", "Si -2.61 -1.56 1.57", "O -2.73 -1.60 -0.03", "Si -2.64 -1.53 -1.64", "Si 0.00 -3.08 1.60", "O 0.00 -3.15 0.00", "Si 0.00 -3.06 -1.61", "O -1.40 -2.47 2.15", "O -1.33 -2.31 -2.15", "Si -2.62 1.55 1.57", "O -2.73 1.60 -0.03", "Si -2.64 1.53 -1.63", "O -2.32 0.00 2.04", "O -2.63 0.00 -2.14", "O 1.27 -2.22 2.16", "O 1.31 -2.29 -2.13"]}, "run_times": ["relaxation with r²SCAN+rVV10 in our DFT code (12 atoms): 12 s on 8 vCPUs (AMD EPYC).", "starting structures, relaxed by the learned potential PET-MAD-S 1.6 (84 atoms): 62 s on 4 vCPUs (AMD EPYC).", "r²SCAN+rVV10 relaxations in our DFT code, with searches for lower electronic states, 12 runs (84 to 85 atoms): 29 to 731 s each on 16 vCPUs (AMD EPYC, Intel Xeon).", "a search for resting places and paths, by the learned potential PET-MAD-S 1.6 (85 atoms): 469 s on 8 vCPUs (Intel Xeon).", "r²SCAN+rVV10 climbing elastic band in our DFT code, with a search for lower electronic states at its top, 2 runs (85 atoms): 823 to 879 s each on 16 vCPUs (AMD EPYC).", "single points in our DFT code, with searches for lower electronic states, by r²SCAN+rVV10, rev-vdW-DF2, RPBE, 4 runs (1 to 85 atoms): 60 to 170 s each on 16 vCPUs (AMD EPYC).", "HSE06+rVV10 single point in our DFT code, started from r²SCAN+rVV10's, with searches for lower electronic states, 4 runs (1 to 85 atoms): 18 to 39 s each on one H200.", "single points in our DFT code, with searches for lower electronic states, by r²SCAN+rVV10 (84 atoms): 22 s on 16 vCPUs (AMD EPYC).", "r²SCAN+rVV10 relaxation of the solid metal in our DFT code (1 atoms): 16 s on 8 vCPUs (AMD EPYC)."]}